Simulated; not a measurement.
{"reaction": "BiMe2(tBu) → BiMe2 + tBu", "what": "Loss of tBu from (tert-butyl)dimethylbismuth as a radical, in the gas", "ligands": {"Me": "methyl", "tBu": "tert-butyl"}, "about": "Each species is calculated as one uncharged molecule in vacuum, in its lowest form found, whatever its form in a real solid, liquid or vapour. Molecules are chosen to fill series, and some have never been made.", "series": ["Loss of tBu from MMe2(tBu) as a radical, in the gas", "Loss of X from BiMe2X as a radical, in the gas", "Loss of tBu from Bi(tBu)Z2 as a radical, in the gas"], "method": {"program": "The DFT code, in Gaussian basis sets, with all electrons and scalar relativity (X2C).", "structures": "Shapes, conformers and spins were searched with the learned potential OrbMol-v2. The lowest few of each spin were then relaxed in PBE0-D3(BJ), which also gave the harmonic vibrations. That used x2c-TZVPPall on C and H, and the energies' basis on other atoms.", "energies": "Single points on those structures, each with a search for lower electronic states, in x2c-TZVPPall (quadruple zeta from K on) with added diffuse functions, and with no counterpoise correction. Open shells are unrestricted, and so is a singlet where that lowers it. Each species has the spin that is lowest in ωB97M-V, which is the main method. ωB97M(2) is a double hybrid.", "CCSD(T)": "On restricted Hartree–Fock orbitals, in x2c-TZVPPall, plus MP2's change on going to x2c-QZVPPall with added diffuse functions. Hf to Hg instead have cc-pwCVTZ-PP and cc-pwCVQZ-PP, with core potentials. The valence is correlated, with any shells just under it, and the rest is frozen. It isn't extrapolated to a complete basis.", "thermal_terms": "An ideal gas at 1 bar, of rigid rotors with PBE0-D3(BJ)'s unscaled harmonic vibrations. The entropy of modes under about 100 cm⁻¹ is damped by Grimme's formula. Only one conformer counts, so entropies and free energies of floppy molecules are rough. All the methods share these terms, and the spin–orbit shift.", "charges_and_bond_orders": "Intrinsic charges and spin populations come from the DFT code's own form of intrinsic atomic orbitals, and bond orders are Wiberg–Mayer indices in similar orbitals.", "spin_orbit_coupling": "Its shift is that of self-consistent two-component PBE0, in a triple-zeta basis with spin–orbit core potentials on heavy atoms. A light degenerate radical has its first-order lowering instead, and a free F, Cl or Br atom has its hydride's shift plus that lowering (an atom's from the DFT code's built-in PBE atom)."}, "check_against_measurements": "This reaction counts as unchecked, as the check had too few cases like it. On 36 measured main-group bond enthalpies (nearly all to H, halogens or alkyls, and none of them to Ga or In), ωB97M-V is off by a mean of 10 kJ/mol (3.1%), and passes the marks that were set beforehand.", "check_of_the_search": "Of 139 random reactions that were searched again, with 2.5 times the effort and other random starts, 0 of 263 species and 2 of 32 saddles came out over 4 kJ/mol lower. The largest fall in a barrier was 41 kJ/mol (13%). The reaction enthalpies moved by a mean of 0.1 kJ/mol (0.04%). That leaves out 1 whose repeat hadn't ended.", "products_less_reactants": {"enthalpy_at_298_K_kJ_per_mol": {"ωB97M-V": 179.7, "PBE0-D3(BJ)": 171.0, "r²SCAN-D4": 155.8, "ωB97M(2)": 192.0, "CCSD(T)": 192.7}, "agreement": "The 5 values agree on its sign. They span 37 kJ/mol, or 21% of ωB97M-V's.", "its_parts_kJ_per_mol": {"ωB97M-V electronic energy": 197.3, "spin–orbit shift": -7.4, "PBE0-D3(BJ) zero-point energy": -12.7, "heating to 298 K": 2.4}, "PBE0-D3(BJ)_entropy_at_298_K_J_per_mol_K": 193, "ωB97M-V_Gibbs_energy_at_1_bar_kJ_per_mol": {"298 K": 122, "500 K": 83, "700 K": 44}, "D3(BJ)_dispersion's_part_of_PBE0's_value_kJ_per_mol": 21.6}, "the_broken_bond_in_PBE0-D3(BJ)": {"ligand": "tBu", "distances_Å": {"Bi–C": 2.299}, "bond_order": 0.86, "relaxed_force_constant_N_per_m": 154, "ligand's_intrinsic_charge_e": -0.19, "ligand's_Bader_charge_e": -0.27, "electronic_energy_to_part_the_unrelaxed_fragments_kJ_per_mol": 219, "their_relaxation_afterwards_kJ_per_mol": {"the rest": -1, "the ligand": -30}}, "ceilings_on_the_rate": {"method": "A rough ceiling, as no path was searched: the equilibrium constant, times the rate at which the two products would rejoin if every collision of hard spheres 5 Å across did so, and at most kT/h. A barrier to rejoining, a change of spin or the need to line up makes the real rate lower, perhaps by powers of ten. It's the forward rate alone, in the high-pressure limit, so a small molecule at a reactor's pressure can be far slower, and a surface far faster. The rates aren't checked against measurements, and an error of 10 kJ/mol changes one 8-fold at 300 °C. The methods share their entropies, whose error can be tenfold too, and isn't in the spread.", "200 °C": {"log10_of_the_rate_per_s": {"ωB97M-V": 0.1, "PBE0-D3(BJ)": 1.0, "r²SCAN-D4": 2.7, "ωB97M(2)": -1.3, "CCSD(T)": -1.4}, "spread_across_methods_in_powers_of_ten": 4.1, "in_ωB97M-V": {"set_by": "the products' parting", "ΔH_kJ_per_mol": 178, "log10_of_the_prefactor_of_exp(−ΔH/RT)_per_s": 19.7}}, "300 °C": {"log10_of_the_rate_per_s": {"ωB97M-V": 3.5, "PBE0-D3(BJ)": 4.3, "r²SCAN-D4": 5.6, "ωB97M(2)": 2.3, "CCSD(T)": 2.3}, "spread_across_methods_in_powers_of_ten": 3.4, "in_ωB97M-V": {"set_by": "the products' parting", "ΔH_kJ_per_mol": 177, "log10_of_the_prefactor_of_exp(−ΔH/RT)_per_s": 19.6}}, "400 °C": {"log10_of_the_rate_per_s": {"ωB97M-V": 5.9, "PBE0-D3(BJ)": 6.5, "r²SCAN-D4": 7.7, "ωB97M(2)": 4.9, "CCSD(T)": 4.8}, "spread_across_methods_in_powers_of_ten": 2.9, "in_ωB97M-V": {"set_by": "the products' parting", "ΔH_kJ_per_mol": 175, "log10_of_the_prefactor_of_exp(−ΔH/RT)_per_s": 19.5}}}, "species": [{"species": "BiMe2(tBu)", "name": "(tert-butyl)dimethylbismuth", "formula": "C6H15Bi", "spin": "singlet", "starts_relaxed": {"by the learned potential": 24, "by DFT, until clearly higher": 1}, "in_PBE0-D3(BJ)": {"bonds_to_the_centre": [{"ligand": "Me", "count": 2, "distances_Å": {"Bi–C": 2.251}, "bond_order": 0.95, "relaxed_force_constant_N_per_m": 181, "ligand's_intrinsic_charge_e": -0.24}, {"ligand": "tBu", "count": 1, "distances_Å": {"Bi–C": 2.299}, "bond_order": 0.86, "relaxed_force_constant_N_per_m": 154, "ligand's_intrinsic_charge_e": -0.19}], "angles_degrees": {"C–Bi–C": [93, 95]}, "centre's_charge_e": {"intrinsic": 0.67, "Bader": 0.91}, "dipole_moment_D": 0.19, "highest_filled_level_eV": -6.23, "orbital_gap_eV": 5.98, "zero_point_energy_kJ_per_mol": 504.8, "entropy_at_298_K_J_per_mol_K": 452, "strongest_harmonic_infrared_bands_[cm⁻¹,km/mol]": [[479, 39], [1181, 32], [3004, 200], [3074, 42], [3106, 42]], "atoms_Å": "Bi 0.000 0.000 0.000; C 1.185 1.840 0.528; H 1.748 1.665 1.443; H 1.866 2.081 -0.287; H 0.496 2.671 0.675; C -0.457 -0.490 2.149; H 0.419 -0.295 2.767; H -0.744 -1.537 2.231; H -1.284 0.135 2.483; C 2.503 -1.069 -1.477; C 1.822 -1.393 -0.159; C 2.781 -1.197 0.996; C 1.287 -2.814 -0.173; H 2.885 -0.045 -1.499; H 1.830 -1.197 -2.330; H 3.360 -1.737 -1.636; H 2.313 -1.412 1.959; H 3.180 -0.181 1.031; H 3.637 -1.878 0.892; H 0.582 -2.979 -0.993; H 2.110 -3.528 -0.303; H 0.783 -3.069 0.763"}}, {"species": "BiMe2", "name": "dimethylbismuth", "formula": "C2H6Bi", "spin": "doublet", "⟨S²⟩_in_ωB97M-V": 0.753, "starts_relaxed": {"by the learned potential": 16, "by DFT, until clearly higher": 1}, "in_PBE0-D3(BJ)": {"bonds_to_the_centre": [{"ligand": "Me", "count": 2, "distances_Å": {"Bi–C": 2.253}, "bond_order": 0.97, "relaxed_force_constant_N_per_m": 180, "ligand's_intrinsic_charge_e": -0.23}], "angles_degrees": {"C–Bi–C": [92]}, "centre's_charge_e": {"intrinsic": 0.46, "Bader": 0.62}, "centre's_intrinsic_spin_population": 1.03, "dipole_moment_D": 0.12, "highest_filled_level_eV": -5.34, "orbital_gap_eV": 3.03, "zero_point_energy_kJ_per_mol": 186.1, "entropy_at_298_K_J_per_mol_K": 333, "strongest_harmonic_infrared_bands_[cm⁻¹,km/mol]": [[478, 44], [803, 18], [1453, 11], [3060, 27], [3169, 14]], "atoms_Å": "Bi 0.000 0.000 0.000; C 0.480 -0.952 -1.985; H -0.381 -0.852 -2.646; H 0.712 -2.006 -1.841; H 1.336 -0.442 -2.425; C -0.292 2.024 -0.948; H -1.078 1.960 -1.699; H 0.639 2.332 -1.423; H -0.571 2.747 -0.183"}}, {"species": "tBu", "name": "tert-butyl radical", "formula": "C4H9", "smiles": "C[C](C)C", "spin": "doublet", "⟨S²⟩_in_ωB97M-V": 0.754}], "run_times": ["search over shapes, conformers and spins, with the learned potential OrbMol-v2, 3 runs (9 to 22 atoms): 9 to 93 s each on 4 vCPUs (AMD EPYC).", "PBE0-D3(BJ) relaxations and vibrations, in the DFT code (22 atoms): 285 s on 8 vCPUs (AMD EPYC).", "single points in four functionals, with PBE0's charges and bond orders, in the DFT code (22 atoms): 190 s on 8 vCPUs (AMD EPYC).", "PBE0-D3(BJ) relaxations and vibrations, in the DFT code, 2 runs (9 to 13 atoms): 42 to 160 s each on 4 vCPUs (AMD EPYC).", "single points in four functionals, with PBE0's charges and bond orders, in the DFT code, 2 runs (9 to 13 atoms): 39 to 63 s each on 4 vCPUs (AMD EPYC).", "PBE0 single points without and with spin–orbit coupling, in the DFT code (22 atoms): 15 s on 8 vCPUs (AMD EPYC).", "CCSD(T) in a triple-zeta basis, and MP2 in a quadruple-zeta one, in the DFT code (22 atoms): 421 s on 32 vCPUs (Intel Xeon).", "PBE0 single points without and with spin–orbit coupling, in the DFT code, 2 runs (9 to 13 atoms): 11 to 26 s each on 4 vCPUs (AMD EPYC).", "CCSD(T) in a triple-zeta basis, and MP2 in a quadruple-zeta one, in the DFT code (9 atoms): 61 s on 16 vCPUs (AMD EPYC).", "CCSD(T) in a triple-zeta basis, and MP2 in a quadruple-zeta one, in the DFT code (13 atoms): 83 s on 8 vCPUs (AMD EPYC).", "PBE0-D3(BJ) single points of the two unrelaxed fragments, in the DFT code (9 atoms): 8 s on 8 vCPUs (AMD EPYC)."]}